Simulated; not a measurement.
{"formula": "LaRh4Zn8", "space_group": "I4/mmm", "property": "plasma frequency and Fermi velocity", "method": {"name": "r²SCAN", "program": "The DFT code and BoltzTraP2 26.3.1", "known_error": "In our tests on 28 metals, its plasma frequencies missed the measured ones by 13% in the median and were mostly too high, most of all in the magnets Fe and FeSn, at 1.7 and 2.6 times the measured."}, "notes": ["BoltzTraP2 interpolated the bands from 714 irreducible k-points. The sums over the Fermi surface are at 300 K, without spin–orbit coupling. The plasma frequency is Drude's, unscreened. All electrons are taken to have one mean free path λ, which isn't calculated. Correlations that make electrons heavier are left out."], "structure": {"cell": {"a": 8.539, "c": 5.586}, "sites": [["La", "2a", 0, 0, 0], ["Rh", "8f", 0.25, 0.25, 0.25], ["Zn", "8i", 0.3458, 0, 0], ["Zn", "8j", 0.2715, 0.5, 0]], "relaxed_in": "r²SCAN", "starting_structure": "a calculated one from the Alexandria database"}, "values": {"plasma_frequency_eV": 4.28, "rms_fermi_velocity_1e5_m_per_s": 5.45, "resistivity_times_mean_free_path_1e-16_ohm_m2": 16.3, "lowest_plasma_frequency_eV": 2.88, "highest_plasma_frequency_eV": 4.83, "resistivity_times_mean_free_path_along_best_axis_1e-16_ohm_m2": 13.2, "resistivity_times_mean_free_path_along_worst_axis_1e-16_ohm_m2": 30.9}, "ground_state": {"method": "r²SCAN", "program": "dft", "energy_above_hull_meV_per_atom": 73, "magnetic_order": "none"}, "notes_on_the_results": {"notes": ["The plasma frequency is 4.83 eV in the ab plane and 2.88 along c, with a root mean square of 4.28. On their own k-mesh, these sums have 0.37 states per eV and atom at the Fermi level.", "The resistivity times λ is 13.2 × 10⁻¹⁶ Ω m² in the ab plane and 30.9 along c, with a harmonic mean of 16.3."]}, "run_times": {"this_property": ["r²SCAN single point with band energies (13 atoms, 256 k-points, bands at 46 k-points): 27 s on 4 vCPUs (AMD EPYC).", "r²SCAN single point with band energies, 6 runs (13 atoms, 256 k-points): from 15 s (bands at 120 k-points) to 31 s (bands at 320 k-points) on 16 vCPUs (AMD EPYC), summing to 2.4 min.", "BoltzTraP2, band interpolation and Boltzmann transport, 4 runs (13 atoms, 7 bands): from 4 s (46 irreducible k-points) to 10 s (714 irreducible k-points) on 4 vCPUs (AMD EPYC), summing to 24 s.", "Together these used 42 vCPU-minutes."]}}